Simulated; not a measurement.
{"material": "amorphous In₅₃Sn₃₈Ge₉ oxide", "family": "amorphous oxide semiconductors", "design": {"base": "In", "second": "Sn", "second_percent": 38, "third": "Ge", "third_percent": 9, "fourth": null, "fourth_percent": 0}, "nominal_atomic_percent": {"Ge": 3.29, "In": 19.38, "O": 63.44, "Sn": 13.89}, "method": "One cell of this glass, which learned potentials quenched from the melt and DFT then relaxed. One cell's values scatter about the glass's. Springs kept the hot anions from pairing. So fast a quench leaves more disorder than a real glass has, and the composition may really crystallise or unmix. VASP then calculated the cells in r²SCAN+rVV10 at one k-point, without spin. A cell counts as relaxed if no force is over 0.15 eV/Å. A learned potential proposes how the ions follow a strain or a field, and directions in which it slides are pinned. That can leave one cell's modulus a fifth too high. The moduli are Voigt's averages, an upper bound. Neighbours are counted within 1.32 times the cation's usual distance to its three nearest anions, and their means are over the cations. The mean bond length averages each kind of bond's median. The formation energy is from the elements' crystals and molecules, whose runs had their own cutoff and k-meshes, with no correction. The electrons' responses are plain r²SCAN's. The spectrum is of independent electrons on a finer mesh, with the empty bands raised by HSE06's shift. Tauc's line is fitted where α is 30,000 to 200,000 per cm, and no gap is given where it ends well below the cells' lowest transitions. The index is at 633 nm, from ε∞ in a finite field, with that spectrum's dispersion.", "check_against_measurements": {"summary": "Against measurements on dense films and bulk glasses of oxides and oxynitrides, this method's mean error, and its root-mean-square error in a change, were: density 1% low and 5% (45 cases); Young's modulus 18% low and 21% (29 cases); index 1% high and 3% (34 cases); dielectric constant κ 3% low and 37% (76 cases); Tauc gap 13% low and 23% (31 cases, and 1 with no value). Over amorphous materials of all sorts, they were 1% high and 2% for 50 bond lengths, and 1% high and 13% for 53 coordination numbers. No formation energy or thermal conductivity was compared.", "properties": {"density": {"bar": "met", "least_change_taken_as_resolved": "12%"}, "Young's modulus": {"bar": "missed, with an error in a change of 21% (23% among films), against a bar of 11% and 64% for predicting no change", "least_change_taken_as_resolved": "26%"}, "refractive index": {"bar": "missed, with an error in a change of 4.1% among films, against a bar of 3.5% and 19% for predicting no change", "least_change_taken_as_resolved": "7%"}, "dielectric constant κ": {"bar": "missed, with an error in a change of 37% (45% among films), against a bar of 15% and 90% for predicting no change", "least_change_taken_as_resolved": "57%"}, "mean bond length": {"bar": "missed, with an error in a change of 2.7% among films, against a bar of 2% and 22% for predicting no change", "least_change_taken_as_resolved": "4%"}, "mean coordination number": {"bar": "missed, with an error in a change of 13% (15% among films), against a bar of 10% and 69% for predicting no change", "least_change_taken_as_resolved": "17%"}}}, "atoms_in_the_cell": {"Ge": 4, "In": 20, "O": 66, "Sn": 14}, "density_g_per_cm3": 6.555, "youngs_modulus_gpa": 114.361, "mean_coordination": 5.684, "mean_bond_length_angstrom": 2.098, "formation_energy_ev_per_atom": -1.776, "bulk_modulus_gpa": 108.362, "shear_modulus_gpa": 43.184, "failures": [], "structure_from_the_learned_potential": {"cubic_cell_side_angstrom": 11.083, "positions_angstrom": {"Ge": [[6.606, 0.388, 4.901], [5.075, 8.2, 0.81], [9.484, 9.777, 8.372], [10.645, 5.159, 6.371]], "In": [[4.711, 10.498, 7.245], [2.078, 7.589, 9.944], [5.01, 6.614, 8.904], [2.153, 10.788, 4.734], [9.702, 7.905, 0.32], [9.357, 1.741, 4.463], [4.764, 3.495, 8.112], [7.225, 5.372, 0.266], [9.486, 2.442, 10.763], [7.323, 4.713, 5.33], [1.581, 10.829, 8.755], [5.047, 5.636, 3.208], [1.199, 3.088, 3.221], [4.814, 0.807, 10.15], [10.693, 5.366, 9.292], [3.785, 4.498, 0.441], [2.81, 5.544, 6.224], [9.365, 4.941, 2.877], [7.536, 10.393, 0.074], [4.624, 8.695, 4.29]], "O": [[3.268, 3.023, 6.607], [1.315, 1.837, 8.802], [2.595, 4.363, 4.309], [3.631, 10.609, 8.953], [7.937, 1.197, 5.961], [0.986, 6.411, 5.346], [8.789, 0.799, 0.764], [0.359, 5.03, 2.788], [1.089, 4.451, 7.115], [9.495, 5.1, 5.084], [8.018, 8.907, 1.453], [9.713, 4.245, 7.673], [5.101, 1.14, 5.51], [8.92, 9.152, 9.912], [3.337, 5.903, 10.004], [1.45, 9.557, 10.477], [7.46, 1.095, 3.444], [10.571, 6.622, 7.459], [4.925, 2.152, 2.921], [7.376, 6.163, 6.982], [9.441, 7.708, 3.881], [1.113, 10.804, 2.749], [3.663, 2.86, 10.057], [0.655, 9.298, 5.21], [5.861, 10.35, 3.643], [5.51, 9.891, 0.675], [8.655, 5.697, 9.824], [3.62, 6.817, 4.496], [3.478, 9.921, 2.893], [1.661, 0.433, 6.678], [10.679, 9.43, 1.389], [3.291, 0.404, 0.707], [0.269, 1.092, 0.111], [9.317, 0.422, 8.335], [9.748, 10.803, 3.64], [2.476, 1.672, 4.168], [8.071, 2.735, 9.285], [4.476, 5.386, 7.325], [5.951, 7.143, 10.825], [7.194, 5.824, 3.476], [8.918, 8.865, 7.001], [6.726, 11.003, 9.375], [6.071, 4.779, 9.477], [0.005, 2.648, 5.335], [0.048, 3.715, 10.451], [6.085, 1.264, 0.825], [8.104, 3.444, 3.729], [6.554, 10.235, 6.315], [0.139, 9.417, 8.125], [5.344, 4.246, 4.713], [6.869, 3.457, 7.028], [3.351, 8.245, 0.547], [2.265, 3.248, 1.314], [0.226, 6.869, 10.534], [5.544, 7.681, 2.435], [5.403, 1.545, 8.175], [8.292, 3.628, 1.06], [3.538, 9.624, 5.77], [3.356, 5.824, 1.994], [10.467, 2.252, 2.634], [6.579, 7.979, 4.8], [5.536, 8.341, 7.888], [5.71, 4.387, 1.447], [2.271, 7.451, 7.798], [8.703, 6.414, 1.47], [1.341, 8.029, 2.674]], "Sn": [[1.903, 6.215, 3.348], [6.86, 2.648, 2.205], [1.336, 2.391, 6.814], [7.812, 4.624, 8.348], [0.712, 8.026, 6.717], [10.792, 9.051, 3.448], [7.109, 8.182, 6.694], [4.087, 2.711, 4.728], [10.443, 0.39, 1.812], [7.471, 1.298, 7.979], [4.802, 0.244, 2.142], [7.651, 7.732, 3.016], [1.654, 2.453, 10.702], [2.125, 9.756, 1.297]]}}, "structure_relaxed_by_dft": {"cubic_cell_side_angstrom": 11.035, "positions_angstrom": {"Ge": [[6.613, 0.386, 4.818], [5.021, 8.194, 0.77], [9.443, 9.747, 8.341], [10.615, 4.849, 6.269]], "In": [[4.782, 10.492, 7.184], [2.085, 7.556, 9.823], [5.09, 6.605, 8.832], [2.056, 10.756, 4.743], [9.699, 7.836, 0.264], [9.309, 1.838, 4.52], [4.777, 3.494, 8.095], [7.235, 5.356, 0.263], [9.518, 2.452, 10.733], [7.253, 4.727, 5.321], [1.595, 10.688, 8.614], [4.997, 5.62, 3.191], [1.256, 3.123, 3.172], [4.803, 0.792, 10.062], [10.801, 5.225, 9.198], [3.785, 4.515, 0.405], [2.783, 5.657, 6.274], [9.302, 4.919, 2.873], [7.499, 10.373, 0.079], [4.557, 8.701, 4.24]], "O": [[3.293, 2.916, 6.631], [1.425, 1.72, 8.856], [2.612, 4.354, 4.33], [3.634, 10.523, 8.863], [7.934, 1.212, 5.944], [0.91, 6.245, 5.304], [8.711, 0.85, 0.806], [0.345, 5.014, 2.735], [1.163, 4.465, 7.34], [9.368, 5.115, 5.057], [7.976, 8.917, 1.464], [9.688, 4.016, 7.641], [5.142, 1.166, 5.472], [8.858, 9.103, 9.866], [3.386, 5.91, 9.905], [1.386, 9.502, 10.386], [7.484, 1.073, 3.385], [10.399, 6.391, 7.379], [4.891, 2.159, 2.911], [7.329, 6.149, 7.0], [9.331, 7.707, 3.924], [1.072, 10.75, 2.771], [3.722, 2.858, 10.017], [0.68, 9.13, 5.175], [5.796, 10.332, 3.564], [5.427, 9.901, 0.608], [8.74, 5.624, 9.809], [3.557, 6.84, 4.487], [3.426, 9.883, 2.783], [1.369, 0.485, 6.595], [10.597, 9.402, 1.381], [3.153, 0.49, 0.615], [0.247, 1.08, 0.242], [9.324, 0.445, 8.303], [9.712, 10.77, 3.743], [2.44, 1.67, 4.16], [8.022, 2.721, 9.326], [4.494, 5.371, 7.273], [5.966, 7.155, 10.765], [7.14, 5.8, 3.415], [8.942, 8.795, 6.947], [6.736, 10.939, 9.293], [6.103, 4.782, 9.448], [0.001, 3.02, 5.497], [0.194, 3.618, 10.422], [6.018, 1.289, 0.793], [8.007, 3.433, 3.732], [6.599, 10.171, 6.199], [0.12, 9.296, 8.086], [5.306, 4.252, 4.708], [6.862, 3.44, 7.028], [3.299, 8.221, 0.492], [2.347, 3.229, 1.348], [0.263, 6.807, 10.43], [5.476, 7.673, 2.401], [5.399, 1.525, 8.111], [8.309, 3.634, 1.086], [3.532, 9.698, 5.729], [3.315, 5.811, 1.976], [10.445, 2.255, 2.774], [6.495, 7.912, 4.757], [5.549, 8.348, 7.816], [5.699, 4.379, 1.426], [2.156, 7.393, 7.66], [8.684, 6.424, 1.469], [1.283, 7.975, 2.625]], "Sn": [[1.874, 6.192, 3.347], [6.835, 2.642, 2.175], [1.368, 2.44, 6.94], [7.856, 4.601, 8.331], [0.469, 7.856, 6.663], [10.708, 8.998, 3.444], [7.117, 8.145, 6.613], [4.06, 2.71, 4.732], [10.322, 0.405, 1.898], [7.479, 1.342, 7.952], [4.706, 0.288, 2.09], [7.578, 7.714, 2.977], [1.78, 2.259, 10.77], [2.008, 9.683, 1.267]]}}, "run_times": ["melt and quench on the learned potential PET-MAD-S 1.6 (with VASP's single points, to correct its pressure), 6 runs (96 to 104 atoms): 2,510 to 5,063 s each on 16 vCPUs (AMD EPYC, Intel Xeon).", "r²SCAN+rVV10 relaxation in VASP, 6 runs (96 to 104 atoms): 765 to 7,343 s each on 16 vCPUs (AMD EPYC).", "r²SCAN response to a field in VASP, 4 runs (96 to 104 atoms): 1,416 to 3,505 s each on 16 vCPUs (AMD EPYC, Intel Xeon).", "r²SCAN+rVV10 force constants in VASP, 4 runs (96 to 104 atoms): 1,649 to 2,568 s each on 16 vCPUs (AMD EPYC).", "r²SCAN+rVV10 elastic constants in VASP, 6 runs (96 to 104 atoms): 2,630 to 4,096 s each on 16 vCPUs (AMD EPYC, Intel Xeon).", "HSE06 levels in VASP, 4 runs (96 to 104 atoms): 340 to 424 s each on 16 vCPUs (AMD EPYC).", "r²SCAN optical spectrum in VASP, 4 runs (96 to 104 atoms): 965 to 1,443 s each on 16 vCPUs (AMD EPYC, Intel Xeon)."]}